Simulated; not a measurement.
{"formula": "MgCu2Al5", "space_group": "Immm", "property": "plasma frequency and Fermi velocity", "method": {"name": "r²SCAN", "program": "The DFT code and BoltzTraP2 26.3.1", "known_error": "In our tests on 28 metals, its plasma frequencies missed the measured ones by 13% in the median and were mostly too high, most of all in the magnets Fe and FeSn, at 1.7 and 2.6 times the measured."}, "notes": ["BoltzTraP2 interpolated the bands from 2106 irreducible k-points. The sums over the Fermi surface are at 300 K, without spin–orbit coupling. The plasma frequency is Drude's, unscreened. All electrons are taken to have one mean free path λ, which isn't calculated. Correlations that make electrons heavier are left out."], "caution": "The crystal's structure or ground state is in some doubt; see the notes after the results.", "structure": {"cell": {"a": 3.037, "b": 8.024, "c": 10.118}, "sites": [["Mg", "2a", 0, 0, 0], ["Cu", "4j", 0.5, 0, 0.2445], ["Al", "2d", 0.5, 0, 0.5], ["Al", "8l", 0, 0.2181, 0.3609]], "relaxed_in": "r²SCAN", "starting_structure": "a calculated one from the Alexandria database"}, "values": {"plasma_frequency_eV": 6.56, "rms_fermi_velocity_1e5_m_per_s": 10.1, "resistivity_times_mean_free_path_1e-16_ohm_m2": 12.3, "lowest_plasma_frequency_eV": 5.8, "highest_plasma_frequency_eV": 7.33, "resistivity_times_mean_free_path_along_best_axis_1e-16_ohm_m2": 9.95, "resistivity_times_mean_free_path_along_worst_axis_1e-16_ohm_m2": 15.1}, "ground_state": {"method": "r²SCAN", "program": "dft", "energy_above_hull_meV_per_atom": 85, "magnetic_order": "none"}, "notes_on_the_results": {"notes": ["The plasma frequency is 7.33 eV along a, 6.46 along c and 5.80 along b, with a root mean square of 6.56. On their own k-mesh, these sums have 0.25 states per eV and atom at the Fermi level.", "The resistivity times λ is 9.95 × 10⁻¹⁶ Ω m² along a, 12.8 along c and 15.1 along b, with a harmonic mean of 12.3.", "The remaining notes are on the crystal's structure and ground state.", "Started from a learned potential's guess instead, DFT relaxes the crystal into another form, with space group Immm and 16.30 Å³ per atom, which is 20 meV per atom lower, and which the energy above the hull doesn't count."]}, "run_times": {"this_property": ["r²SCAN single point with band energies (8 atoms, 375 k-points, bands at 121 k-points): 13 s on 4 vCPUs (AMD EPYC).", "r²SCAN single point with band energies, 7 runs (8 atoms, 375 k-points): from 5 s (bands at 320 k-points) to 12 s (bands at 1,053 k-points) on 16 vCPUs (AMD EPYC), summing to 60 s.", "BoltzTraP2, band interpolation and Boltzmann transport, 4 runs (8 atoms, 5 bands): from 9 s (121 irreducible k-points) to 30 s (2,106 irreducible k-points) on 4 vCPUs (Intel Xeon), summing to 59 s.", "Together these used 21 vCPU-minutes."]}}